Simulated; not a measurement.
{"formula": "TlSmTe2", "space_group": "R-3m", "property": "band gap", "method": {"name": "HSE06, without phonons or spin–orbit coupling, but for the values that name the coupling", "program": "our DFT code", "known_error": "In our tests on six semiconductors with 4f electrons in the core, HSE06's gap was narrower than the measured one, mostly an edge of absorption, by 0.35 eV on average and by up to 0.6."}, "notes": ["Real 4f levels can lie within the gap, and absorb light below it.", "Coordinates of k are in the reciprocal axes of the conventional cell.", "The remaining notes are on the crystal's structure and ground state.", "Sm is calculated as trivalent, with its 4f electrons held in the core, so their moment and levels are left out. Its PAW file is pslibrary's, regenerated with an added f projector that was set by agreement with VASP.", "The ground state's values with spin–orbit coupling are our DFT code's without it, plus the changes that VASP finds in r²SCAN, since our DFT code can't add it with our PAW files that hold 4f electrons in the core."], "caution": "The crystal's structure or ground state is in some doubt; see the notes after the results.", "values": {"band_gap_eV": 0.92, "gap_type": "indirect", "valence_top_at": "zone-boundary point k = (0, 0, 1.5)", "conduction_bottom_at": "zone-boundary point k = (0, 0.5, 1)", "least_direct_gap_eV": 1.82, "least_direct_gap_at": "zone-boundary point k = (0, 0, 1.5)", "band_gap_with_spin_orbit_eV": 0.81, "least_direct_gap_with_spin_orbit_eV": 1.65}, "structure": {"cell": {"a": 4.476, "c": 24.247}, "sites": [["Tl", "3a", 0, 0, 0], ["Sm", "3b", 0, 0, 0.5], ["Te", "6c", 0, 0, 0.2401]], "relaxed_in": "r²SCAN+rVV10", "starting_structure": "a calculated one from the Materials Project"}, "ground_state": {"method": "r²SCAN+rVV10", "program": "our DFT code", "energy_above_hull_meV_per_atom": 0, "band_gap_eV": 0.69, "band_gap_with_spin_orbit_eV": 0.58, "magnetic_order_without_4f_moments": "none"}, "notes_on_the_results": {"notes": ["The gap with spin–orbit coupling is HSE06's, less the 0.11 eV that the coupling takes from the gap in VASP's r²SCAN on this structure. That is only an estimate, and may be too wide, since VASP's band edges weren't searched for. The least direct gap with it is estimated in the same way. The coupling can't be added in our DFT code, since our PAW files with 4f electrons in the core are only scalar-relativistic.", "The remaining notes are on the crystal's structure and ground state.", "The ground state's band edges weren't searched for again with spin–orbit coupling, so its gap with that may be too wide."]}, "run_times": {"this_property": ["Our DFT code, HSE06 single point with band energies (4 atoms, 108 k-points, bands at 2 k-points): 34 s on 16 vCPUs (AMD EPYC)."]}}